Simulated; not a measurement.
{"formula": "MgSnAs2", "space_group": "I-42d", "property": "orbital make-up of the electronic states", "method": {"name": "r²SCAN+rVV10, with Löwdin's projections of the states", "program": "our DFT code", "known_error": "In our tests on 61 crystals, our DFT code and VASP agreed within 0.05 eV on a centre and 1 point on a share nine times in ten, but another choice of orbitals often changes a share by 10 to 60% of itself, and typically moves a centre by 0.1 eV, or by 0.3 for an early metal's d and 0.7 for a metal's p."}, "notes": ["Our DFT code projects the states on free atoms' orbitals, made orthogonal by Löwdin's method, and our own script averages over energy, so counts and shares are approximate.", "A shell's centre is the mean energy of the middle 80% of its filled states, over all its element's atoms, and its marks are the means around their 10% and 90% points. Its count includes its share of the bonds, so a formally empty shell has one too.", "Energies are from the valence-band top, and states are counted down to −17 eV. A shell may have gaps between its marks, so its centre is a mean and needn't be a level. Weight in a distant band can pull a mark far out, and the centre too.", "The shares of the highest filled and the lowest empty state are means over any states that are degenerate with them. Those within 0.3 eV can differ, since a flatter band nearby can outweigh that state.", "The rest of the states lies in shells that aren't named, such as most elements' outer s, or in no orbital, as between the atoms. Most metals' empty p shells aren't projected on, so their neighbours' counts and shares take in part of that weight.", "These states are calculated without spin–orbit coupling, which would split Sn 5p."], "caution": "Some of these results are doubtful; see the notes after them.", "values": {"filled_shells": {"Sn 5s": {"electrons_per_atom": 1.3, "centre_eV": -7.77, "lower_mark_eV": -11.6, "upper_mark_eV": -5.3}, "Sn 5p": {"electrons_per_atom": 2.2, "centre_eV": null, "lower_mark_eV": null, "upper_mark_eV": -1.5}, "As 4s": {"electrons_per_atom": 1.7, "centre_eV": -10.34, "lower_mark_eV": -11.6, "upper_mark_eV": -5.9}, "As 4p": {"electrons_per_atom": 4.1, "centre_eV": -2.08, "lower_mark_eV": -4.9, "upper_mark_eV": -0.6}}, "shares_within_0.3_eV_of_the_valence_band_top_percent": {"As 4p": 93, "Sn 5p": 3, "the rest": 3}, "shares_within_0.3_eV_of_the_conduction_band_bottom_percent": {"As 4p": 32, "As 4s": 23, "Sn 5s": 22, "Sn 5p": 1, "the rest": 23}, "shares_of_the_highest_filled_state_percent": {"As 4p": 96, "Sn 5p": 2, "the rest": 3}, "shares_of_the_lowest_empty_state_percent": {"As 4s": 28, "Sn 5s": 23, "As 4p": 22, "the rest": 27}}, "structure": {"cell": {"a": 6.072, "c": 11.871}, "sites": [["Mg", "4a", 0, 0, 0], ["Sn", "4b", 0, 0, 0.5], ["As", "8d", 0.2499, 0.25, 0.125]], "relaxed_in": "r²SCAN+rVV10", "starting_structure": "a calculated one from the Materials Project"}, "ground_state": {"method": "r²SCAN+rVV10", "program": "our DFT code", "energy_above_hull_meV_per_atom": 0, "magnetic_order": "none"}, "notes_on_the_results": {"notes": ["Part of Sn 5p lies far down, among the s bands, which pull its lower mark down to −10.6 eV, and can pull its centre too, which comes out at −4.12 eV, so neither is given as a value.", "At the conduction-band bottom the band is so light that few k-points lie near it, so the shares within 0.3 eV of it may be off by 10 points.", "The remaining notes are on the crystal's structure and ground state.", "At its size, the gap in r²SCAN+rVV10 is typically 20 to 40% too narrow, by our tests, and can be under half the real one."]}, "run_times": {"this_property": ["Our DFT code, r²SCAN+rVV10 single point with density of states (8 atoms, 5×5×5 k-mesh, 10×10×10 k-mesh for the density of states): 19 s on 16 vCPUs (AMD EPYC)."]}}